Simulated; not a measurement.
{"formula": "Na2ZrGeO5", "space_group": "P2_1/c", "property": "spin–orbit splittings at the band edges", "method": {"name": "r²SCAN with spin–orbit coupling", "program": "dft", "known_error": "In our tests on 11 semiconductors with no atom heavier than tellurium, r²SCAN's split-off energies were typically 5% under the measured ones (in Carrier and Wei, arXiv:cond-mat/0403409), while its gaps are usually too narrow, and its spin splittings have had only one test against measurement (Sakano et al., arXiv:1205.3005)."}, "notes": ["The bands, and so the gap, were made self-consistent with spin–orbit coupling, with no atom moved.", "The crystal has an inversion, which with time reversal keeps every level twofold, so no band's spins are split.", "The remaining notes are on the crystal's structure and ground state.", "The gap in r²SCAN is typically 20 to 30% too narrow, by our tests."], "structure": {"cell": {"a": 14.186, "b": 5.548, "c": 13.877, "beta": 119.51}, "sites": [["Na", "4e", 0.0769, 0.269, 0.4267], ["Na", "4e", 0.179, 0.7313, 0.3499], ["Na", "4e", 0.3221, 0.2554, 0.1717], ["Na", "4e", 0.4223, 0.731, 0.3524], ["Zr", "4e", 0.0624, 0.2323, 0.1934], ["Zr", "4e", 0.4362, 0.7366, 0.6316], ["Ge", "4e", 0.1583, 0.7125, 0.0922], ["Ge", "4e", 0.3399, 0.22, 0.4328], ["O", "4e", 0.0023, 0.5241, 0.2307], ["O", "4e", 0.0904, 0.6902, 0.4543], ["O", "4e", 0.1213, 0.6026, 0.6693], ["O", "4e", 0.1301, 0.0943, 0.6011], ["O", "4e", 0.2023, 0.2169, 0.847], ["O", "4e", 0.2988, 0.7714, 0.6492], ["O", "4e", 0.3588, 0.5887, 0.9685], ["O", "4e", 0.3826, 0.0989, 0.0492], ["O", "4e", 0.4127, 0.201, 0.8659], ["O", "4e", 0.496, 0.0329, 0.7266]], "relaxed_in": "r²SCAN", "starting_structure": "a measured one from the Crystallography Open Database"}, "values": {"r²SCAN_gap_without_the_coupling_eV": 4.2, "r²SCAN_gap_with_the_coupling_eV": 4.2, "valence_top_at": "Γ", "conduction_bottom_at": "Γ", "valence_spin_splitting_meV": 0, "valence_spin_splitting_coefficient_α_eV_Å": 0, "conduction_spin_splitting_meV": 0, "conduction_spin_splitting_coefficient_α_eV_Å": 0}, "ground_state": {"method": "r²SCAN", "program": "dft", "energy_above_hull_meV_per_atom": 5, "magnetic_order": "none"}, "notes_on_the_results": {"notes": ["Without the coupling, neither edge is a threefold level that lies clear of the other bands, so no split-off energy is given."]}, "run_times": {"this_property": ["r²SCAN+SOC single point with band energies (72 atoms, 12 k-points, with a search for the band edges over many further k-points): 2.6 min on 16 vCPUs (Intel Xeon)."]}}